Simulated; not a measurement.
{"formula": "C2H5BrN6PbS", "space_group": "P2_1/c", "property": "effective masses", "method": {"name": "r²SCAN+rVV10 without spin–orbit coupling or phonons, as the bare bands' conductivity masses, averaged over each edge's carriers at 300 K", "program": "The DFT code and BoltzTraP2 26.3.1"}, "notes": ["The layers lie in the bc plane.", "A carrier's mass is the harmonic mean over directions.", "The distance to the next band is the least at one k-point, among the states within 0.1 eV of the edge.", "Spin–orbit coupling on its heavy atoms can change the masses markedly.", "Coordinates of k are in the reciprocal axes of the conventional cell.", "The remaining notes are on the crystal's structure and ground state.", "Without spin–orbit coupling, the gap in r²SCAN+rVV10 of a halide of Tl or Pb is typically about 10% too narrow.", "With spin–orbit coupling a gap in r²SCAN+rVV10 is usually too narrow, so it needn't be nearer the real one than the gap without."], "caution": "Some of these results are doubtful; see the notes after them.", "values": {"electron_mass_mₑ": 2.7, "electron_masses_by_direction_mₑ": {"at 19° from the normal to the ab plane": 2.1, "along b": 2.4, "at 19° from a": 5.0}, "electron_mass_within_layers_mₑ": 2.5, "electron_density_of_states_mass_mₑ": 4.1, "effective_density_of_conduction_states_at_300_K_per_cm3": 2.1e+20, "conduction_bottom_at": "near k = (0.37, 0, −0.09)", "distance_to_the_next_conduction_band_eV": 0.0, "hole_mass_mₑ": 5.7, "hole_masses_by_direction_mₑ": {"along b": 2.6, "at 20° from the normal to the ab plane": 10, "at 11° from [10−1]": 28}, "hole_mass_within_layers_mₑ": 4.3, "hole_density_of_states_mass_mₑ": 8.5, "effective_density_of_valence_states_at_300_K_per_cm3": 6.2e+20, "valence_top_at": "Γ", "distance_to_the_next_valence_band_eV": 0.0}, "structure": {"cell": {"a": 9.822, "b": 11.415, "c": 7.498, "beta": 106.67}, "sites": [["Pb", "4e", 0.1541, 0.1618, 0.4294], ["C", "4e", 0.114, 0.7395, 0.9215], ["C", "4e", 0.2599, 0.6062, 0.8738], ["N", "4e", 0.0651, 0.6355, 0.9505], ["N", "4e", 0.1585, 0.5512, 0.9236], ["N", "4e", 0.2383, 0.7231, 0.8733], ["N", "4e", 0.3238, 0.6939, 0.3209], ["N", "4e", 0.3609, 0.0643, 0.2994], ["N", "4e", 0.3754, 0.5567, 0.8406], ["H", "4e", 0.2616, 0.6217, 0.277], ["H", "4e", 0.341, 0.0769, 0.159], ["H", "4e", 0.4028, 0.669, 0.4369], ["H", "4e", 0.4302, 0.6053, 0.7694], ["H", "4e", 0.4548, 0.1036, 0.3651], ["S", "4e", 0.0387, 0.6266, 0.4323], ["Br", "4e", 0.3576, 0.1221, 0.8323]], "relaxed_in": "r²SCAN+rVV10", "starting_structure": "a measured one from the Crystallography Open Database"}, "ground_state": {"method": "r²SCAN+rVV10", "program": "dft", "energy_above_hull_meV_per_atom": 262, "magnetic_order": "none"}, "notes_on_the_results": {"notes": ["The remaining notes are on the crystal's structure and ground state.", "The ground state's band edges weren't searched for again with spin–orbit coupling, so its gap with that may be too wide."], "on_the_method": {"known_error": "We have no test on bands as narrow as its holes', whose masses depend strongly on the functional, and whose real carriers often hop as small polarons."}}, "run_times": {"this_property": ["r²SCAN+rVV10 single point with band energies, 7 runs (64 atoms, 12 k-points): from 13 s (bands at 2 k-points) to 1.9 min (bands at 320 k-points) on 16 vCPUs, summing to 7.6 min.", "BoltzTraP2, band interpolation and Boltzmann transport (64 atoms, 9 bands, 635 irreducible k-points): 15 s on 4 vCPUs (AMD EPYC).", "Together these used 2.0 vCPU-hours."]}}